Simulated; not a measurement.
{"material": "amorphous SiO₂/largely crystalline HfO₂ with an oxide layer of 75% Ti and 25% Li", "family": "dipole layers between amorphous silica and largely crystalline hafnia", "design": {"dopant": "Li", "codopant": "Ti", "share": 75}, "added_cations_1e14_per_cm2": {"Li": 1.81, "Ti": 5.44}, "method": "Learned potentials made this structure. NEP89 quenched the two films, and PET-MAD relaxed them, and then, with every mass set to 25 u, melted the middle of the stack at 5000 K, held it at 3200 K for 4.5 ps, cooled it to 1400 K in 9 ps and then to 100 K, and relaxed it. r²SCAN at 500 eV (PAW, Γ point, dipole correction) then relaxed it for up to 12 steps, towards 0.12 eV/Å. Atoms tagged 0 stayed where the potentials put them, and those tagged 2 moved as one body. The undoped stacks' and crystalline oxides' values were calculated beforehand in the DFT code, with the same PAW files. A threshold shift is the vacuum step of a blank, which is the same stack with a layer of HfO₂, less this stack's.", "check_against_measurements": "This method missed its check: for six elements, differences between mean shifts were 0.32 V off, where 0.25 was allowed and predicting no change gives 0.44. That supports a large change's direction, and not its size. The other quantities are unchecked. No measured shift was compared for Li. Measured with Ti alone, in other stacks: about +0.25 V for 1 nm of its oxide (Maeng et al., Applied Physics Letters 96, 082905, 2010).", "limits": "There is no silicon channel, gate metal or fixed charge, and the layer was put at the interface by hand. The potentials have no explicit long-range electrostatics. PET-MAD's energies favour large dipoles more than r²SCAN's do, so it probably exaggerates differences between layers. The slab's free faces can set its gap. The melt's height is fixed by an assumed volume for each oxide, which the added thickness mostly repeats.", "note": "This is one small glass. Its step scatters from glass to glass by 0.6 to 1.2 V, depending on the layer, so only the mean of many is a prediction. A state's shares are as the DFT code divides it among the atoms, and another division would give other shares.", "zero_of_the_shifts": "The blank only adds HfO₂ to HfO₂, which should shift nothing, yet its vacuum step lies 0.26 ± 0.05 V from that of the stack with no layer, for an unknown cause. So the zero of these shifts is unsure by about that much, and those from the blank were mostly more negative than the measured ones.", "threshold_shift_of_all_cells_V": {"mean": -0.454, "standard_error": 0.077, "cells": 128, "mean_from_the_stack_with_no_layer": -0.189}, "r2SCAN": {"vacuum_step_hafnia_less_silica_eV": -0.625, "slab_gap_eV": 2.366, "highest_filled_state_shares": {"Si": 0.0, "O": 0.95, "Hf": 0.05, "Ti": 0.0, "Li": 0.0}, "lowest_empty_state_shares": {"Si": 0.01, "O": 0.21, "Hf": 0.0, "Ti": 0.77, "Li": 0.0}, "threshold_shift_V": -1.216, "largest_force_left_eV_per_angstrom": 0.086, "dopants": {"Li": {"effective_coordination_number": 3.06, "oxygen_bond_angstrom": 1.93, "share_of_its_oxygens_on_Si": 0.0, "share_of_its_oxygens_on_Hf": 0.83}, "Ti": {"effective_coordination_number": 4.22, "oxygen_bond_angstrom": 1.871, "share_of_its_oxygens_on_Si": 0.55, "share_of_its_oxygens_on_Hf": 0.3}}, "Si_O_Si_bridges": 41, "oxygens_on_one_Si": 14, "O_O_bonds": 0}, "structure_from_the_learned_potentials": {"cell_angstrom": [10.5, 10.5, 29.0], "elements": "Si O O O O Si Si O O O Si O Si O O Si Si O Si Si O O O O O O O Si O O Si O O O O O O O Si O Si Si O O Si O Si O O O O Si O O O O Si O O O Si O O Si O O Si O O Si Si Si O O O O Hf O O Hf Hf O O O O O Hf O O O O O Hf O O O Hf O O O O O O Hf O O Hf Hf Hf O O O O O Hf O O Hf Hf Hf O O Hf O O Hf O O O O Hf Hf O O Hf O Hf O Hf Hf O Hf Hf O Ti Li O Li Ti O O O O Ti O O Ti O O Ti O O Ti O O", "tags": "111110100100100011010101010011010011110010011010100100100001111001011011112111211211121112121122212211112122121221111112222221212122112222122222111111111111111111111", "positions_angstrom": [[5.912, 3.488, 14.83], [6.896, 8.799, 12.718], [4.562, 7.423, 12.239], [8.942, 7.422, 13.573], [9.214, 1.041, 10.679], [1.683, 9.349, 6.12], [9.172, 6.858, 9.828], [3.358, 4.165, 8.715], [4.925, 0.256, 5.877], [8.482, 7.978, 10.778], [9.61, 0.079, 6.304], [5.833, 0.377, 8.344], [3.814, 1.805, 11.568], [0.012, 7.313, 8.996], [5.95, 8.423, 5.548], [5.747, 9.278, 8.614], [8.779, 2.476, 10.087], [0.038, 3.258, 15.096], [7.364, 8.308, 6.392], [6.868, 2.482, 12.324], [2.105, 6.207, 7.963], [2.073, 4.42, 14.293], [8.967, 1.576, 6.126], [10.458, 1.571, 12.933], [4.511, 8.769, 7.668], [5.448, 8.654, 10.07], [7.072, 8.589, 7.975], [4.584, 9.181, 6.074], [10.09, 3.426, 10.17], [3.449, 0.228, 11.82], [1.116, 0.447, 8.425], [7.739, 1.191, 12.78], [8.209, 4.13, 6.816], [3.106, 8.949, 5.396], [6.983, 9.442, 15.776], [0.237, 4.334, 12.653], [1.326, 10.496, 9.991], [5.741, 0.376, 17.616], [8.014, 2.541, 7.048], [8.266, 6.064, 8.716], [2.011, 7.345, 15.952], [0.682, 6.831, 7.591], [0.907, 7.991, 6.513], [1.569, 9.407, 12.557], [8.439, 8.4, 12.373], [1.533, 2.036, 8.41], [9.227, 0.747, 12.27], [8.243, 2.182, 8.62], [1.59, 5.125, 10.428], [2.145, 10.183, 7.431], [6.48, 2.259, 6.64], [2.232, 9.805, 11.136], [10.131, 0.107, 7.861], [10.202, 5.732, 6.935], [6.983, 3.504, 13.578], [7.892, 6.78, 6.223], [8.597, 5.654, 7.166], [3.987, 2.076, 7.45], [8.492, 9.428, 5.984], [9.621, 5.831, 10.977], [3.408, 4.84, 15.141], [3.94, 6.317, 9.902], [7.58, 3.102, 11.005], [5.31, 1.259, 7.081], [0.48, 10.253, 5.425], [3.68, 1.954, 9.989], [3.064, 2.584, 8.648], [2.871, 8.514, 10.449], [1.802, 5.308, 18.072], [2.675, 5.5, 9.283], [4.252, 7.7, 10.671], [0.18, 4.643, 11.056], [1.792, 2.823, 17.975], [3.482, 3.84, 16.368], [1.915, 9.241, 21.79], [0.222, 0.127, 19.945], [5.368, 6.822, 19.49], [2.643, 2.645, 12.305], [8.914, 9.241, 21.788], [3.612, 9.289, 18.281], [3.598, 4.055, 18.372], [3.666, 8.915, 23.603], [3.65, 5.407, 19.954], [3.604, 2.55, 19.766], [0.685, 6.475, 15.531], [1.911, 1.269, 21.588], [0.174, 4.059, 18.424], [0.132, 5.366, 19.996], [7.081, 5.388, 19.939], [5.414, 3.99, 21.788], [5.342, 2.948, 18.083], [8.915, 3.993, 21.792], [8.147, 7.006, 15.366], [7.324, 2.611, 19.528], [3.664, 1.222, 23.543], [0.163, 6.474, 23.553], [3.666, 10.354, 22.072], [7.998, 1.503, 15.543], [7.165, 6.473, 23.548], [1.916, 3.993, 21.787], [7.239, 7.889, 19.605], [7.094, 0.083, 19.893], [3.495, 7.921, 19.728], [5.474, 1.498, 19.477], [0.167, 3.663, 23.602], [6.312, 6.948, 14.752], [5.414, 7.769, 23.178], [0.164, 10.356, 22.073], [6.971, 4.183, 18.274], [7.163, 3.664, 23.604], [0.046, 2.608, 19.749], [0.164, 8.917, 23.602], [8.912, 1.27, 21.592], [3.834, 0.052, 19.866], [1.873, 1.398, 19.448], [5.349, 5.454, 18.03], [2.246, 0.218, 17.808], [8.944, 1.278, 19.451], [8.899, 6.721, 19.392], [8.914, 7.77, 23.179], [8.916, 6.521, 21.594], [3.666, 6.473, 23.55], [5.414, 2.518, 23.178], [5.412, 1.268, 21.592], [0.164, 1.223, 23.545], [1.797, 6.756, 19.456], [7.163, 8.914, 23.603], [1.91, 8.772, 15.178], [5.412, 6.516, 21.595], [8.361, 7.649, 17.273], [8.915, 2.518, 23.178], [1.914, 7.77, 23.182], [8.87, 10.418, 18.002], [5.328, 8.297, 17.971], [0.165, 5.108, 22.079], [5.416, 9.24, 21.786], [3.665, 5.107, 22.077], [7.165, 1.222, 23.549], [7.231, 9.242, 18.047], [7.165, 5.105, 22.076], [1.913, 6.521, 21.598], [1.915, 2.518, 23.174], [7.166, 10.356, 22.075], [3.664, 3.664, 23.602], [0.181, 5.023, 14.44], [2.444, 1.811, 16.483], [0.081, 7.8, 19.24], [0.072, 9.499, 18.4], [1.352, 2.539, 13.598], [9.382, 9.694, 12.533], [6.91, 3.918, 16.098], [8.946, 5.138, 15.136], [9.152, 2.796, 17.503], [8.727, 3.105, 15.792], [2.251, 7.834, 17.502], [8.89, 5.173, 18.071], [5.501, 8.146, 13.637], [5.315, 2.13, 12.043], [4.373, 9.493, 14.267], [2.599, 9.936, 14.003], [3.282, 6.445, 15.447], [5.372, 1.962, 15.021], [6.417, 0.618, 15.847], [2.169, 1.188, 14.561], [4.792, 4.551, 14.348]]}, "structure_after_r2SCAN": {"cell_angstrom": [10.5, 10.5, 29.0], "elements": "Si O O O O Si Si O O O Si O Si O O Si Si O Si Si O O O O O O O Si O O Si O O O O O O O Si O Si Si O O Si O Si O O O O Si O O O O Si O O O Si O O Si O O Si O O Si Si Si O O O O Hf O O Hf Hf O O O O O Hf O O O O O Hf O O O Hf O O O O O O Hf O O Hf Hf Hf O O O O O Hf O O Hf Hf Hf O O Hf O O Hf O O O O Hf Hf O O Hf O Hf O Hf Hf O Hf Hf O Ti Li O Li Ti O O O O Ti O O Ti O O Ti O O Ti O O", "tags": "111110100100100011010101010011010011110010011010100100100001111001011011112111211211121112121122212211112122121221111112222221212122112222122222111111111111111111111", "positions_angstrom": [[5.708, 3.21, 14.757], [6.857, 8.748, 12.651], [4.407, 7.61, 12.278], [8.839, 7.288, 13.496], [9.21, 0.964, 10.6], [1.683, 9.349, 6.12], [9.177, 6.836, 9.819], [3.358, 4.165, 8.715], [4.925, 0.256, 5.877], [8.434, 7.934, 10.732], [9.61, 0.079, 6.304], [5.833, 0.377, 8.344], [3.782, 1.72, 11.56], [0.012, 7.313, 8.996], [5.95, 8.423, 5.548], [5.747, 9.278, 8.614], [8.791, 2.431, 10.081], [-0.224, 3.005, 14.997], [7.364, 8.308, 6.392], [6.848, 2.348, 12.271], [2.105, 6.207, 7.963], [1.856, 4.156, 14.311], [8.967, 1.576, 6.126], [10.439, 1.436, 12.83], [4.511, 8.769, 7.668], [5.43, 8.65, 10.066], [7.072, 8.589, 7.975], [4.584, 9.181, 6.074], [10.088, 3.393, 10.109], [3.432, 0.135, 11.807], [1.116, 0.447, 8.425], [7.724, 1.052, 12.677], [8.209, 4.13, 6.816], [3.106, 8.949, 5.396], [6.82, 8.96, 15.543], [0.134, 4.192, 12.593], [1.287, 10.5, 9.994], [5.491, -0.012, 17.356], [8.014, 2.541, 7.048], [8.266, 6.064, 8.716], [1.844, 7.078, 15.825], [0.682, 6.831, 7.591], [0.907, 7.991, 6.513], [1.561, 9.306, 12.523], [8.394, 8.313, 12.33], [1.533, 2.036, 8.41], [9.211, 0.621, 12.178], [8.243, 2.182, 8.62], [1.582, 5.087, 10.414], [2.145, 10.183, 7.431], [6.48, 2.259, 6.64], [2.189, 9.756, 11.105], [10.131, 0.107, 7.861], [10.202, 5.732, 6.935], [6.877, 3.287, 13.586], [7.892, 6.78, 6.223], [8.597, 5.654, 7.166], [3.987, 2.076, 7.45], [8.492, 9.428, 5.984], [9.635, 5.809, 10.959], [3.228, 4.533, 15.111], [3.926, 6.308, 9.955], [7.604, 3.045, 11.019], [5.31, 1.259, 7.081], [0.48, 10.253, 5.425], [3.631, 1.916, 9.988], [3.064, 2.584, 8.648], [2.829, 8.517, 10.331], [1.494, 4.919, 17.903], [2.675, 5.5, 9.283], [4.206, 7.734, 10.671], [0.164, 4.594, 11.024], [1.516, 2.432, 17.851], [3.308, 3.467, 16.275], [1.607, 8.816, 21.651], [-0.078, -0.291, 19.802], [5.068, 6.432, 19.359], [2.64, 2.533, 12.354], [8.605, 8.816, 21.65], [3.297, 8.878, 18.159], [3.302, 3.638, 18.272], [3.357, 8.49, 23.464], [3.336, 4.995, 19.82], [3.304, 2.124, 19.651], [0.49, 6.348, 15.302], [1.602, 0.843, 21.45], [-0.121, 3.651, 18.267], [-0.153, 4.934, 19.852], [6.782, 4.989, 19.818], [5.106, 3.564, 21.65], [5.055, 2.55, 17.994], [8.607, 3.568, 21.653], [7.935, 6.852, 15.241], [7.042, 2.188, 19.401], [3.356, 0.797, 23.404], [-0.145, 6.049, 23.414], [3.358, 9.928, 21.933], [7.632, 1.114, 15.41], [6.856, 6.048, 23.409], [1.607, 3.567, 21.648], [6.928, 7.492, 19.466], [6.771, -0.34, 19.722], [3.186, 7.498, 19.586], [5.18, 1.084, 19.346], [-0.141, 3.238, 23.463], [6.146, 6.654, 14.488], [5.106, 7.343, 23.04], [-0.145, 9.93, 21.934], [6.684, 3.781, 18.174], [6.855, 3.238, 23.465], [-0.254, 2.197, 19.596], [-0.145, 8.491, 23.463], [8.604, 0.844, 21.453], [3.559, -0.376, 19.727], [1.563, 0.997, 19.318], [5.069, 5.069, 17.914], [1.976, -0.156, 17.675], [8.658, 0.869, 19.312], [8.593, 6.309, 19.272], [8.605, 7.344, 23.04], [8.607, 6.095, 21.456], [3.357, 6.047, 23.412], [5.105, 2.092, 23.039], [5.104, 0.843, 21.453], [-0.144, 0.797, 23.406], [1.481, 6.336, 19.325], [6.854, 8.489, 23.464], [2.089, 8.515, 15.074], [5.104, 6.091, 21.456], [8.114, 7.267, 17.204], [8.606, 2.092, 23.039], [1.605, 7.345, 23.044], [8.585, 10.01, 17.86], [5.025, 7.931, 17.824], [-0.144, 4.682, 21.941], [5.107, 8.814, 21.648], [3.357, 4.681, 21.938], [6.857, 0.796, 23.41], [6.944, 8.858, 17.916], [6.856, 4.68, 21.938], [1.605, 6.095, 21.459], [1.606, 2.092, 23.036], [6.857, 9.93, 21.936], [3.356, 3.238, 23.464], [-0.088, 4.806, 14.392], [2.141, 1.363, 16.439], [-0.229, 7.388, 19.167], [-0.258, 9.061, 18.284], [1.282, 2.381, 13.592], [9.38, 9.576, 12.481], [6.691, 3.584, 16.036], [8.713, 4.962, 15.036], [8.88, 2.353, 17.349], [8.434, 2.672, 15.653], [1.868, 7.508, 17.396], [8.593, 4.749, 17.96], [5.523, 8.127, 13.668], [5.311, 1.998, 11.95], [4.508, 9.613, 14.377], [2.641, 9.798, 13.949], [3.108, 6.115, 15.474], [5.144, 1.7, 14.888], [5.994, 0.146, 15.572], [2.041, 0.947, 14.524], [4.598, 4.283, 14.272]]}, "run_times": ["melt and quench of 2 cells with the learned potential PET-MAD, 64 runs (165 atoms): 2,270 to 5,485 s each on 4 vCPUs (AMD EPYC, Intel Xeon).", "r²SCAN relaxation, 128 runs (165 atoms): 124 to 843 s each on 16 vCPUs (AMD EPYC, Intel Xeon).", "HSE06 single point, 4 runs (165 atoms): 485 to 1,230 s each on 16 vCPUs (AMD EPYC, Intel Xeon)."]}